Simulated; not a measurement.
{"formula": "NaMn(CO3)2", "space_group": "P-1", "property": "refractive index and optical absorption", "method": {"name": "r²SCAN+U by independent particles, moved to HSE06's gap, without excitons, local fields, phonons or spin–orbit coupling", "program": "dft", "known_error": "We have no test on magnets, and in our tests on 54 other crystals with direct gaps over 1.2 eV, it missed the refractive index measured below the gap by 3% on average."}, "notes": ["In a magnet one shift for all transitions is crude, and those within an ion's own shell, which colour many such crystals, are missing.", "The onsets share the error of HSE06's gap. In our tests on 44 magnetic insulators of 3d metals, HSE06 missed the measured gap, mostly an edge of absorption, by 0.7 eV on average, and was usually too wide.", "The remaining notes are on the crystal's structure and ground state.", "In our tests on oxides, the gap in r²SCAN with a U missed measured ones by 0.5 eV on average, and was about as often too wide as too narrow.", "r²SCAN+U can choose the wrong magnetic order, or give one to a crystal that really has none."], "caution": "Some of these results are doubtful; see the notes after them.", "structure": {"cell": {"a": 4.626, "b": 4.785, "c": 5.907, "alpha": 91.31, "beta": 111.52, "gamma": 118.05}, "sites": [["Na", "1a", 0, 0, 0], ["Mn", "1g", 0, 0.5, 0.5], ["C", "2i", 0.4832, 0.2518, 0.7162], ["O", "2i", 0.223, 0.2888, 0.7173], ["O", "2i", 0.2378, 0.4968, 0.2889], ["O", "2i", 0.4672, 0.9839, 0.7325]], "relaxed_in": "r²SCAN+U (U = 1.7 eV on Mn)", "starting_structure": "a calculated one, made by putting other elements into a structure from the Materials Project or the Crystallography Open Database and relaxing it with the learned potential PET-OMat"}, "values": {"refractive_index_at_long_wavelengths": 1.81, "electronic_permittivity": 3.28, "refractive_index_at_589_nm": 1.88, "refractive_index_at_589_nm_by_polarisation": {"at 46° from c": 1.6, "another way at 46° from c": 1.92, "at 21° from a": 2.08}, "birefringence_at_long_wavelengths": 0.409, "birefringence_at_589_nm": 0.486, "abbe_number": 14, "onset_of_direct_absorption_at_1_per_μm_eV": 3.06, "onset_above_band_gap_eV": 0.06, "onset_of_direct_absorption_at_10_per_μm_eV": 3.64, "direct_absorption_at_589_nm_per_μm": 0, "efficiency_of_an_ideal_solar_cell_0.5_μm_thick_by_direct_absorption_percent": 2.1}, "ground_state": {"method": "r²SCAN+U", "program": "dft", "energy_above_hull_meV_per_atom": 0, "magnetic_order": "antiferromagnetic"}, "notes_on_the_results": {"notes": ["Every transition is moved up by 1.49 eV, which makes the least direct gap 3.05 eV, as in HSE06. The band gap in HSE06 is 2.99 eV, and without phonons nothing is absorbed between the two.", "The transition across r²SCAN+U's least direct gap is forbidden or nearly so: its Kane energy 2|p|²/m is under 0.01 eV. No transition at that point up to 3.0 eV higher has a mean Kane energy of 1 eV.", "Some polarisation reaches 1 per μm at 3.05 eV, but from 3.23 to 3.55 eV none does, and only at 4.68 eV do they all. The first polarisation lies at 10° from c and the last at 54° from c, 63° apart. In between, the strongest absorption falls back to 0.00 per μm, at 3.40 eV.", "Up to 10 eV, the mean ε₂, smoothed by 0.1 eV, has peaks of 3.8 at 4.0 eV, 1.5 at 5.2 eV and 2.4 at 7.5 eV.", "Sunlight (AM1.5G) offers 1.9 mA/cm² above the band gap of 2.99 eV, of which a film 500 nm thick on a mirror, with no reflection at its front, absorbs 0.9 by direct transitions. With only the radiative loss of a perfect absorber with that gap, a film's efficiency would be 2.1%.", "A weaker band lies below the main absorption, and the onset at 1 per μm may be either's."]}, "run_times": {"this_property": ["HSE06 single point with band energies (20 atoms, 45 k-points, bands at 10 k-points, spin-polarised): 54 s on 16 vCPUs (Intel Xeon).", "r²SCAN+U single point with independent-particle optics (20 atoms, 192 k-points, 129 bands, k·p interpolation between the k-points, spin-polarised): 34 s on 16 vCPUs (AMD EPYC).", "r²SCAN+U single point with independent-particle optics (20 atoms, 192 k-points, 1 k-point for the optics, 37 empty bands, spin-polarised): 29 s on 16 vCPUs (AMD EPYC).", "Together these used 31 vCPU-minutes."]}}